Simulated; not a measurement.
{"formula": "AgIn5Se8", "space_group": "P-42m", "property": "Raman spectrum", "method": {"name": "harmonic modes at Γ, from force constants by displacements in r²SCAN+rVV10, and Born charges and Raman tensors by perturbation theory in r²SCAN, with Placzek's formula for a powder's areas at 532 nm and 300 K, off resonance", "program": "The DFT code, with our own scripts for the modes, their symmetries and their areas", "known_error": "In our tests on 40 insulators, half of 110 measured Raman lines were met within 1.4%, and nine in ten within 7%; the line of largest area was the one that is measured strongest in 8 of 10 crystals (whose spectra we took from memory), and no efficiency was set against a measured one."}, "notes": ["Strongest means of largest area. Widths aren't calculated, and a narrow line may stand taller.", "Only a few kinds of bond are examined in naming a mode's motion, so it may also stretch others.", "Polar modes are given at their transverse frequencies, with only the Raman area that is scattered within about 15 cm⁻¹ of those. Their longitudinal and oblique waves scatter at other frequencies, and are left out of the lines, the total and the shares.", "Stability away from Γ wasn't calculated.", "The remaining notes are on the crystal's structure and ground state.", "A real form can lie above another if it is made at high pressure or temperature. DFT can also misrank two forms, as r²SCAN puts rutile above anatase, and hcp Co above bcc.", "r²SCAN+rVV10 puts Cu's and Ag's filled d levels too high, so such a compound's gap is typically 0.6 to 1.1 eV too narrow, and can close."], "caution": "Some of these results are doubtful; see the notes after them.", "values": {"lines_allowed_by_symmetry": 25, "strongest_line_cm-1": 155, "strongest_line_percent_of_area": 25, "strongest_line_efficiency_1e-9_per_cm_per_sr": 4800, "total_efficiency_1e-9_per_cm_per_sr": 19000, "lines": [{"frequency_cm-1": 33, "symmetry": "E", "area_percent_of_strongest": null, "kinetic_energy_and_motion": "Ag 48%, Se 40%"}, {"frequency_cm-1": 41, "symmetry": "E", "area_percent_of_strongest": null, "kinetic_energy_and_motion": "In 66%, Se 34%"}, {"frequency_cm-1": 44, "symmetry": "B2", "area_percent_of_strongest": null, "kinetic_energy_and_motion": "Ag 68%, Se 27%"}, {"frequency_cm-1": 58, "symmetry": "E", "area_percent_of_strongest": 8, "kinetic_energy_and_motion": "In 62%, Se 38%"}, {"frequency_cm-1": 62, "symmetry": "A1", "area_percent_of_strongest": 39, "kinetic_energy_and_motion": "Se 55%, In 45%"}, {"frequency_cm-1": 62, "symmetry": "B1", "area_percent_of_strongest": "<1", "kinetic_energy_and_motion": "In 71%, Se 29%"}, {"frequency_cm-1": 79, "symmetry": "E", "area_percent_of_strongest": 6, "kinetic_energy_and_motion": "Se 56%, In 43%"}, {"frequency_cm-1": 81, "symmetry": "E", "area_percent_of_strongest": 35, "kinetic_energy_and_motion": "Se 49%, In 48%"}, {"frequency_cm-1": 89, "symmetry": "B2", "area_percent_of_strongest": 6, "kinetic_energy_and_motion": "In 55%, Se 43%"}, {"frequency_cm-1": 129, "symmetry": "A1", "area_percent_of_strongest": 55, "kinetic_energy_and_motion": "Se 100%"}, {"frequency_cm-1": 135, "symmetry": "B2", "area_percent_of_strongest": "<1", "kinetic_energy_and_motion": "Se 83%"}, {"frequency_cm-1": 138, "symmetry": "E", "area_percent_of_strongest": 27, "kinetic_energy_and_motion": "Se 50%, Ag 39%; stretches Ag–Se"}, {"frequency_cm-1": 155, "symmetry": "A1", "area_percent_of_strongest": 100, "kinetic_energy_and_motion": "Se 97%"}, {"frequency_cm-1": 156, "symmetry": "B2", "area_percent_of_strongest": 7, "kinetic_energy_and_motion": "Se 86%; stretches Ag–Se"}, {"frequency_cm-1": 170, "symmetry": "E", "area_percent_of_strongest": 8, "kinetic_energy_and_motion": "Se 67%, In 32%; stretches In–Se"}, {"frequency_cm-1": 179, "symmetry": "E", "area_percent_of_strongest": 3, "kinetic_energy_and_motion": "Se 55%, In 45%; stretches In–Se"}, {"frequency_cm-1": 183, "symmetry": "A1", "area_percent_of_strongest": 22, "kinetic_energy_and_motion": "Se 99%; stretches In–Se"}, {"frequency_cm-1": 184, "symmetry": "B1", "area_percent_of_strongest": 3, "kinetic_energy_and_motion": "Se 96%; stretches In–Se"}, {"frequency_cm-1": 198, "symmetry": "B2", "area_percent_of_strongest": 1, "kinetic_energy_and_motion": "Se 70%, In 30%; stretches In–Se"}, {"frequency_cm-1": 205, "symmetry": "E", "area_percent_of_strongest": "<1", "kinetic_energy_and_motion": "Se 54%, In 46%; stretches In–Se"}, {"frequency_cm-1": 212, "symmetry": "E", "area_percent_of_strongest": 2, "kinetic_energy_and_motion": "In 52%, Se 48%; stretches In–Se"}, {"frequency_cm-1": 214, "symmetry": "B2", "area_percent_of_strongest": "<1", "kinetic_energy_and_motion": "In 59%, Se 41%; stretches In–Se"}, {"frequency_cm-1": 220, "symmetry": "E", "area_percent_of_strongest": 4, "kinetic_energy_and_motion": "Se 61%, In 39%; stretches In–Se"}, {"frequency_cm-1": 225, "symmetry": "B1", "area_percent_of_strongest": "<1", "kinetic_energy_and_motion": "Se 74%, In 26%; stretches In–Se"}, {"frequency_cm-1": 235, "symmetry": "A1", "area_percent_of_strongest": 69, "kinetic_energy_and_motion": "In 51%, Se 49%; stretches In–Se"}], "optical_modes_by_where_symmetry_allows_them": {"Raman": "5A1 + 3B1", "Raman and infrared": "6B2 + 11E", "neither Raman nor infrared": "3A2"}, "mean_electronic_permittivity": 7.34}, "structure": {"cell": {"a": 5.799, "c": 11.761}, "sites": [["Ag", "1a", 0, 0, 0], ["In", "1b", 0.5, 0.5, 0.5], ["In", "4m", 0, 0.5, 0.2453], ["Se", "4n", 0.225, 0.225, 0.3883], ["Se", "4n", 0.2754, 0.2754, 0.8836]], "relaxed_in": "r²SCAN+rVV10", "starting_structure": "a measured one from the Crystallography Open Database"}, "ground_state": {"method": "r²SCAN+rVV10", "program": "dft", "energy_above_hull_meV_per_atom": 6, "magnetic_order": "none"}, "notes_on_the_results": {"notes": ["Its lines under 50 cm⁻¹ aren't counted among the strongest, in the shares or in the efficiencies. They lie close to the laser's own line, and their areas go nearly as the inverse square of an unsure frequency. As calculated, and in percent of the strongest line above 50 cm⁻¹, those areas are 7 at 33, under 1 at 41 and 6 at 44 cm⁻¹.", "The line at 235 cm⁻¹ is 69% as strong as the strongest, so the calculation's error could make them change places.", "In the vibration at 155 cm⁻¹, with the largest move of an atom taken as 0.1 Å, the first-order changes of length include +0.01 to +0.06 Å for In–Se (2.56 to 2.66 Å long, and changing most at 2.61) and −0.07 Å for Ag–Se (2.64 Å long).", "For the three strongest lines above 50 cm⁻¹, the sites with at least 15% of the kinetic energy are: Se1 (62%) and Se2 (35%) in the A1 line at 155 cm⁻¹; In2 (51%), Se2 (28%) and Se1 (21%) in the A1 line at 235 cm⁻¹; Se2 (76%) and Se1 (24%) in the A1 line at 129 cm⁻¹. An element's sites are numbered in the structure's order.", "With a least direct gap of only 0.74 eV in r²SCAN+rVV10, the Raman strengths are rough, and in our test a gap of 1.2 eV gave ZnO the wrong strongest line. They grow fast as a gap narrows, so any error in the gap shows in them, and a laser of 2.33 eV that is near the real gap, or above it, gives other strengths, by resonance.", "The remaining notes are on the crystal's structure and ground state.", "The crystal lies 6 meV per atom above another structure of this formula, one built by analogy with a form of AgIn₅S₈, in space group F-43m."]}, "run_times": {"this_property": ["r²SCAN+rVV10 finite-difference Γ-point phonons with their ground state (14 atoms, 100 k-points): 3.8 min on 16 vCPUs (AMD EPYC).", "r²SCAN DFPT permittivity and Born charges with their ground state (14 atoms, 100 k-points, 405-point k-mesh for the density and further k-points of its own for the field's response): 3.0 min on 16 vCPUs (AMD EPYC).", "r²SCAN DFPT Raman tensors and χ⁽²⁾ with their ground state (14 atoms, 32 k-points, 405-point k-mesh for the density and further k-points of its own for the field's response): 36 min on 16 vCPUs (Intel Xeon).", "Together these used 11 vCPU-hours."]}}